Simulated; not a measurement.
{"formula": "Mg3Sb2", "space_group": "P-3m1", "property": "Seebeck coefficient against doping and temperature", "of": {"carriers": "holes"}, "method": {"name": "Boltzmann equation at a constant relaxation time, on r²SCAN's bands with spin–orbit coupling and without rVV10", "program": "The DFT code and BoltzTraP2 26.3.1", "known_error": "In our tests on 18 doped crystals with gaps under 1 eV in r²SCAN, it missed 76 measured coefficients by 24 μV/K in the median, and nine in ten by under 100."}, "notes": ["BoltzTraP2 interpolated the bands from 388 k-points that symmetry leaves distinct, and misses further points near the edges by about 1 meV.", "Each mass is that of one parabolic band with as many holes and the same conductivity or Seebeck coefficient. Those are of the holes alone, and count the undoped crystal's own among them.", "The values without an axis are for grains of all orientations side by side.", "While one sign of carrier conducts, the coefficient depends on how the relaxation time changes with energy, and not on its length. The second set of values has scattering in proportion to the density of states, which in doped crystals missed measurements by more, nearly always falling short, and sometimes had the wrong sign.", "Doping only moves the Fermi level in the static crystal's bands, which is crude at 10²¹ per cm³. Phonon drag and polarons are left out, and whether the crystal can be so doped or so heated isn't calculated.", "The remaining notes are on the crystal's structure and ground state.", "A real form can lie above another if it is made at high pressure or temperature. DFT can also misrank two forms, as r²SCAN puts rutile above anatase, and hcp Co above bcc.", "Without spin–orbit coupling, a narrow gap in r²SCAN+rVV10 of a compound of Sb, Te, Hg or Tl can be too wide as well as too narrow.", "With spin–orbit coupling a gap in r²SCAN+rVV10 is usually too narrow, so it needn't be nearer the real one than the gap without."], "caution": "Some of these results are doubtful; see the notes after them.", "values": {"net_doping_per_cm3": [1e+18, 1e+19, 1e+20, 1e+21], "seebeck_coefficient_microvolt_per_K": {"300 K": [379, 194, 62, 27], "600 K": [294, 281, 118, 54], "900 K": [-112, 193, 167, 81]}, "seebeck_coefficient_with_scattering_by_density_of_states_microvolt_per_K": {"300 K": [311, 133, 27, 3], "600 K": [348, 217, 62, 6], "900 K": [122, 220, 97, 12]}, "seebeck_coefficient_by_axis_microvolt_per_K": {"a": {"300 K": [388, 205, 81, 32], "600 K": [114, 307, 151, 64], "900 K": [-293, 87, 207, 95]}, "c": {"300 K": [377, 190, 55, 20], "600 K": [372, 273, 104, 42], "900 K": [71, 250, 148, 65]}}, "conductivity_over_relaxation_time_1e18_per_ohm_m_s": {"300 K": [0.096, 0.91, 6.8, 35], "600 K": [0.1, 0.76, 6.2, 35], "900 K": [0.61, 0.84, 5.6, 35]}, "conductivity_over_relaxation_time_by_axis_1e18_per_ohm_m_s": {"a": {"300 K": [0.031, 0.3, 2.8, 29], "600 K": [0.046, 0.29, 2.8, 28], "900 K": [0.46, 0.44, 2.8, 28]}, "c": {"300 K": [0.23, 2.1, 15, 49], "600 K": [0.21, 1.7, 13, 49], "900 K": [0.91, 1.6, 11, 49]}}, "undoped_seebeck_coefficient_microvolt_per_K": {"300 K": -132, "600 K": -160, "900 K": -163}, "undoped_seebeck_coefficient_with_scattering_by_density_of_states_microvolt_per_K": {"300 K": 393, "600 K": 170, "900 K": 88}, "undoped_seebeck_coefficient_by_axis_microvolt_per_K": {"a": {"300 K": -610, "600 K": -412, "900 K": -330}, "c": {"300 K": 228, "600 K": 73, "900 K": 24}}, "undoped_conductivity_over_relaxation_time_1e18_per_ohm_m_s": {"300 K": 0.00024, "600 K": 0.072, "900 K": 0.62}, "undoped_conductivity_over_relaxation_time_by_axis_1e18_per_ohm_m_s": {"a": {"300 K": 0.00015, "600 K": 0.052, "900 K": 0.49}, "c": {"300 K": 0.00041, "600 K": 0.11, "900 K": 0.88}}, "undoped_carriers_of_each_sign_per_cm3": {"300 K": 1100000000000000.0, "600 K": 3.9e+17, "900 K": 3.8e+18}, "fermi_level_below_the_valence_band_top_eV": {"300 K": [-0.05, 0.02, 0.15, 0.5], "600 K": [-0.15, -0.04, 0.13, 0.49], "900 K": [-0.19, -0.11, 0.1, 0.47]}, "conductivity_mass_in_electron_masses": {"300 K": [0.29, 0.31, 0.41, 0.8], "600 K": [0.36, 0.37, 0.45, 0.8], "900 K": [0.44, 0.44, 0.51, 0.81]}, "seebeck_mass_in_electron_masses": {"300 K": [0.41, 0.42, 0.45, 0.89], "600 K": [0.44, 0.45, 0.48, 0.91], "900 K": [0.48, 0.49, 0.52, 0.94]}, "highest_power_factor_over_relaxation_time_1e10_W_per_m_K2_s": {"300 K": 3.7, "600 K": 10, "900 K": 23}, "doping_at_that_power_factor_per_cm3": {"300 K": 2e+19, "600 K": 1e+21, "900 K": 1e+21}, "seebeck_coefficient_at_that_power_factor_microvolt_per_K": {"300 K": 141, "600 K": 54, "900 K": 81}, "with_a_coefficient_of_at_least_100_microvolt_per_K": {"highest_power_factor_over_relaxation_time_1e10_W_per_m_K2_s": {"600 K": 9.0, "900 K": 18}, "doping_at_that_power_factor_per_cm3": {"600 K": 6e+19, "900 K": 4e+20}, "seebeck_coefficient_at_that_power_factor_microvolt_per_K": {"600 K": 148, "900 K": 101}}, "gap_of_these_bands_eV": 0.48}, "structure": {"cell": {"a": 4.554, "c": 7.216}, "sites": [["Mg", "1a", 0, 0, 0], ["Mg", "2d", "1/3", "2/3", 0.3666], ["Sb", "2d", "1/3", "2/3", 0.7721]], "relaxed_in": "r²SCAN+rVV10", "starting_structure": "a measured one from the Crystallography Open Database"}, "ground_state": {"method": "r²SCAN+rVV10", "program": "dft", "energy_above_hull_meV_per_atom": 7, "magnetic_order": "none"}, "notes_on_the_results": {"notes": ["The undoped crystal's own electrons and holes change the coefficient by 10 μV/K or more up to 10¹⁸ per cm³ at 600 K and up to 10¹⁹ at 900 K, and the second set's often at heavier doping and lower temperature too. Those values, of which some even have their sign reversed, hang on the gap, and on giving electrons and holes the same relaxation time. r²SCAN usually makes a gap too narrow. HSE06 gives these bands a gap of 0.48 eV.", "The bands have a gap of 0.48 eV, against a gap of 0.59 eV without spin–orbit coupling.", "Within 0.3 eV of their top, the valence bands have maxima at Γ (one valley).", "The undoped values hang on the gap, and the coefficient above all on the assumption that electrons and holes have the same relaxation time. At 300, 600 and 900 K the two sets disagree even in its sign, so the bands alone don't settle it. At 300 K they hold only for a perfect crystal, since a real one's defects can outnumber so few carriers.", "The highest power factor is sought among the dopings of 10¹⁷ to 10²¹ per cm³ that give the coefficient the carriers' own sign, and leave the Fermi level within 0.5 eV of the gap. At 600 and 900 K it is still rising at one of those limits. At 600 and 900 K its coefficient is under 100 μV/K in size, so the carriers' own conduction of heat would leave a poor thermoelectric.", "The remaining notes are on the crystal's structure and ground state.", "The crystal lies 7 meV per atom above another structure of this formula, one from the Materials Project in space group Ia-3."]}, "run_times": {"this_property": ["r²SCAN single point, 2 runs (5 atoms): 3 s (100 k-points) and 4 s (320 k-points) on 4 vCPUs (AMD EPYC).", "r²SCAN single point with band energies, 3 runs (5 atoms, 240 k-points): from 4 s (bands at 12 k-points) to 7 s (bands at 118 k-points) on 4 vCPUs (AMD EPYC), summing to 17 s.", "r²SCAN+SOC single point with band energies, 3 runs (5 atoms, 196 k-points): from 8 s (bands at 40 k-points) to 17 s (bands at 222 k-points) on 16 vCPUs (AMD EPYC), summing to 38 s.", "r²SCAN+SOC single point with band energies (5 atoms, 196 k-points, bands at 21 k-points): 9 s on 4 vCPUs (AMD EPYC).", "BoltzTraP2, band interpolation and Boltzmann transport (5 atoms, 6 bands, 388 irreducible k-points): 22 s on 4 vCPUs (Intel Xeon).", "BoltzTraP2, band interpolation and search for valleys (5 atoms, 6 bands, 388 irreducible k-points): 19 s on 4 vCPUs (Intel Xeon).", "Together these used 15 vCPU-minutes."]}}